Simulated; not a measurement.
{"property": "capture of carriers at a defect's level", "host": "α-Al₂O₃", "formula": "Al2O3", "space_group": "R-3c", "defect": "Ca on a site of Al next to Cl on a site of O", "symbol": "Ca_Al–Cl_O", "level": "(+2/+1)", "series": ["Capture at the levels of Ca_Al–Cl_O in α-Al₂O₃", "Capture at the (+2/+1) level of Ca_Al in α-Al₂O₃, alone and with a neighbouring defect", "Capture at the (+2/+1) level of Cl_O in α-Al₂O₃, alone and with a neighbouring defect"], "method": "Every value is calculated by DFT, and not measured, in our plane-wave PAW DFT code. Each is under its method's name: the screened hybrid HSE06; DD-r²SCAN, which is r²SCAN with a share of 1/ε∞ = 0.322 of unscreened exact exchange; the middle-range hybrid HISS; or plain r²SCAN, whose gap is too narrow. The cell has 190 sites, on r²SCAN's lattice, with one mean-value k-point and smooth cutoffs centred on 510 eV (HSE06 and HISS) and 540 eV (DD-r²SCAN and r²SCAN). Each charge's start came from a search of many sites, shapes and spins in r²SCAN and HSE06, on an earlier build. HSE06 relaxed those starts. To find two states that a downhill path joins, one charge's structure is then given the other charge and relaxed. Each method relaxed both states at those spins, and followed each along the line through the minima, with closed shells kept unpolarised. Lower electronic states were searched for at both minima's structures, and not at the other points. The points take a looser SCF tolerance than the default, which moved a test's energy by under 0.2 meV. Where the carrier leaves its orbital on the defect, the difference of the two curves is extended as a straight line. Levels have Kumagai and Oba's correction (Phys. Rev. B 89, 195205), and count from that method's own band edges. The ions beyond the cell are added, as a second vibration that a point charge displaces, to the relaxation energies, Huang–Rhys factors, light, barriers and cross-sections. Cross-sections follow Alkauskas, Yan and Van de Walle (Phys. Rev. B 90, 075202), on each method's anharmonic curves. All take HSE06's electron–phonon coupling with the bands within 26 meV of the edge, uncorrected for the cell's charge, and a point charge's Sommerfeld factor at HSE06's harmonic mean mass. That analysis is by our own code. There is no spin–orbit coupling, dispersion term, vibrational entropy or narrowing of the gap by vibrations.", "lab_check": {"result": "This kind missed most of the marks that were set before it was compared with measurements. Only its levels passed. The figures are HSE06's, mostly for Si, Ge and GaN, and no gate oxide or silicon nitride was checked.", "levels": "Passed in HSE06 and DD-r²SCAN, and missed in the other two. 55 of 57 were found, and missed by 0.13 eV on average (10% of the gap), and by up to 0.67. DD-r²SCAN's missed by 0.13, HISS's by 0.18 and r²SCAN's by 0.28. Differences within a host missed by 0.14 eV, which is 90% of their mean size, though those over 0.2 eV had the right sign in 93% of pairs. The only three in oxides (Ga₂O₃ and ZnO) were all about 0.4 eV too shallow (34 to 71% of their depth). HSE06's gaps of GaN and AlN are 8% too narrow, and the other hybrids' 5 to 16% too wide. Oxides' gaps may be further off.", "relaxation_energies": "Missed. 20 were too large by 0.17 eV on average (53% of the measured mean), as an offset and not a factor, and the other hybrids' were larger still. In GaN about 0.07 eV of that comes from how the measured ones are defined. Changes within a host were good to 28%, and those over 0.1 eV had the right sign in 96% of pairs. Ten phonon energies were 37% too low, largely as they leave out the ions beyond the cell.", "light": "Missed. All 16 energies were too low, by 0.45 eV on average (17%; DD-r²SCAN's missed by 12% and HISS's by 11%) and by up to 1.3 in ZnO, though changes over 0.2 eV within a host all had the right sign. Ten widths in GaN were within 11% on average, but their order was unreliable.", "cross_sections": "Missed badly. 30 of 44 got a value. The 16 that release under three times their relaxation energy were off by a median factor of 10, and by up to 10⁵. The other 14 were off by a median factor of about 6,000, and by up to 10¹⁰ or more, nearly all too low, as were all 7 at attractive centres.", "barriers": "Missed. The cross-sections' own had a value for only 11, which missed by 0.02 eV on average, or as much as their size. Of the 16 classical barriers on the curves, 8 were under 0.1 eV, and the rest were 0.12 to 2.3 eV. So a high barrier or a small cross-section here doesn't show that the real capture is slow."}, "known_error": "A random sample, of 69 levels of 25 defects, was repeated in HSE06 in a cell about twice as large, at one k-point. In gaps over 2 eV the levels moved by 0.3% of the gap on average, the relaxation energies by 1.5% of their mean and the barriers by 5% of theirs. In narrower gaps those were 1.3%, 7% and 27%, the last mostly in a few cases. Cross-sections typically moved under twofold, but at worst by over 10⁵ (in Ge). By the later, fuller set of those repeats, about one in nine distances between the minima, and one in seven Huang–Rhys factors, moved by 10% or more. Searching 26 crossings in all coordinates changed their barriers by about 20% of their mean, and lowered 5 by over 0.1 eV. In a small cell, VASP's HSE06 repeated 172 sums of the two relaxation energies to 0.3% of their mean in the wider gaps, and to 0.5% in the narrower. In one more it ended in another electronic state, and was 55% higher. A barrier that rests on an extended curve is rough. Searching 61 defects again, with three times the random moves, found a lower state at 7 of their 183 stable charges (4%).", "definitions": "Q is the mass-weighted distance along the straight line from the higher charge's minimum (x = 0) to the lower's (x = 1). A charge's relaxation energy is its energy at the other's structure above its own minimum. Its phonon energy is from the cell's curvature along Q about that minimum, and its Huang–Rhys factor counts the phonons in its relaxation. A barrier on the curves is the least classical energy at which the two states meet, with the carrier at its band's edge. Tunnelling or a crossing off the line can make a real activation energy far lower, and a repulsive centre's field adds to it. Marcus's is (released − λ)²/4λ, for the mean relaxation energy λ, where the two are within twofold. A capture is inverted if it releases more than the final charge's relaxation energy. Light's energies are vertical ones, between the level and that band's edge. They're given where they lie in the gap and both charges keep the carrier on the defect, and don't show that it glows. A width is at half height, for a Gaussian. It takes one vibration along the line for all those in the cell, and so is narrower than they would give wherever soft and stiff ones both take part. A cross-section is for direct capture by many phonons alone, into one final structure, and is the coefficient over √(3kT/m), with the density-of-states mass. It leaves out capture through excited or hydrogen-like states, other vibrations, Auger capture and light, so a real one can be far larger. The carrier is taken to be in its band, though many oxides trap holes by themselves. A host's atom between the sites, with an empty site beside it, has sometimes just swung aside by about 1 Å, with its bonds whole. A small v is a vacancy.", "notes_with_values_in_HSE06_unless_they_name_another_method": ["Some of these results are doubtful; see the notes after them."], "band_gap_eV": {"HSE06": 8.11, "DD-r²SCAN": 10.15, "HISS": 9.45, "r²SCAN": 7.15}, "level_above_valence_band_eV": {"HSE06": 0.32, "DD-r²SCAN": 1.29, "HISS": 0.75, "r²SCAN": -0.26}, "distance_between_the_minima_u½Å": {"HSE06": 1.69, "DD-r²SCAN": 1.84, "HISS": 1.83, "r²SCAN": 1.32}, "longest_move_of_an_atom_Å": {"HSE06": 0.16, "DD-r²SCAN": 0.18, "HISS": 0.18, "r²SCAN": 0.12}, "part_of_each_relaxation_energy_from_ions_beyond_the_cell_eV": 0.39, "states": [{"charge": 2, "net_spin_μB": 2, "structure_in_HSE06": "One Cl lies on a 4-fold site of O, with 3 Al at 2.14 to 2.25 Å, 1 Ca at 2.50 Å and 6 O at 2.68 to 2.77 Å. One Ca lies 0.58 Å from a 6-fold site of Al, with 7 O at 2.09 to 2.84 Å and 1 Cl at 2.50 Å. Those two atoms are 2.50 Å apart.", "relaxation_is_a_rough_one_from_an_extended_curve_in": "HSE06, HISS and r²SCAN", "relaxation_energy_eV": {"HSE06": 1.16, "DD-r²SCAN": 1.47, "HISS": 1.52, "r²SCAN": 0.63}, "phonon_energy_meV": {"HSE06": 53, "DD-r²SCAN": 55, "HISS": 55, "r²SCAN": 38}, "Huang_Rhys_factor": {"HSE06": 18.0, "DD-r²SCAN": 23.0, "HISS": 24.0, "r²SCAN": 9.7}}, {"charge": 1, "net_spin_μB": 1, "structure_in_HSE06": "One Cl lies on a 4-fold site of O, with 3 Al at 2.13 to 2.24 Å, 1 Ca at 2.51 Å and 5 O at 2.70 to 2.74 Å. One Ca lies 0.55 Å from a 6-fold site of Al, with 7 O at 2.09 to 2.86 Å and 1 Cl at 2.51 Å. Those two atoms are 2.51 Å apart.", "relaxation_energy_eV": {"HSE06": 1.64, "DD-r²SCAN": 1.93, "HISS": 1.94, "r²SCAN": 0.95}, "phonon_energy_meV": {"HSE06": 63, "DD-r²SCAN": 63, "HISS": 63, "r²SCAN": 61}, "Huang_Rhys_factor": {"HSE06": 23.0, "DD-r²SCAN": 28.0, "HISS": 28.0, "r²SCAN": 13.0}}], "electron_capture": {"reaction": "Ca_Al–Cl_O(+2) + e⁻ → Ca_Al–Cl_O(+1)", "centre": "attractive", "energy_released_eV": {"HSE06": 7.79, "DD-r²SCAN": 8.86, "HISS": 8.7, "r²SCAN": 7.41}, "barrier_rests_on_an_extended_curve_in": "HSE06, DD-r²SCAN, HISS and r²SCAN", "barrier_on_the_curves_eV": {"HSE06": "over 2.5", "DD-r²SCAN": "over 2.5", "HISS": "over 2.5", "r²SCAN": "over 2.5"}, "Marcus's_barrier_eV": {"HSE06": "over 2.5", "DD-r²SCAN": "over 2.5", "HISS": "over 2.5", "r²SCAN": "over 2.5"}, "emitted_light_eV": {"HSE06": 6.15, "DD-r²SCAN": 6.92, "HISS": 6.76, "r²SCAN": 6.46}, "its_width_at_0_K_eV": {"DD-r²SCAN": 0.9, "HISS": 0.91, "r²SCAN": 0.61}, "doubts_on_the_cross_section": "In HSE06 the capture releases over three times its relaxation energy, where one vibration gives far too little, and other routes usually take over. The coupling was taken at a minimum beyond the stretch over which the curves follow one orbital, so it may be another orbital's. An attractive centre often captures much faster through its hydrogen-like states.", "direct_multiphonon_cross_section_at_300_K_cm²": {"HSE06": "under 1e-24", "DD-r²SCAN": "under 1e-24", "HISS": "under 1e-24", "r²SCAN": "under 1e-24"}, "in_HSE06": {"coupling_eV_per_u½Å": 0.016, "coupling_taken_at": "Ca_Al–Cl_O(+2)", "Sommerfeld_factor_at_300_K": 20.0}}, "hole_capture": {"reaction": "Ca_Al–Cl_O(+1) + h⁺ → Ca_Al–Cl_O(+2)", "centre": "repulsive", "energy_released_eV": {"HSE06": 0.32, "DD-r²SCAN": 1.29, "HISS": 0.75, "r²SCAN": -0.26}, "barrier_rests_on_an_extended_curve_in": "HISS and r²SCAN", "barrier_on_the_curves_eV": {"DD-r²SCAN": 0.01}, "Marcus's_barrier_eV": {"HSE06": 0.21, "DD-r²SCAN": 0.02, "HISS": 0.14, "r²SCAN": 0.35}, "absorbed_light_that_frees_the_carrier_eV": {"HSE06": 1.96, "DD-r²SCAN": 3.23, "HISS": 2.69, "r²SCAN": 0.69}, "doubts_on_the_cross_section": "The coupling was taken at a minimum beyond the stretch over which the curves follow one orbital, so it may be another orbital's.", "direct_multiphonon_cross_section_at_300_K_cm²": {"HSE06": 1.5e-20, "DD-r²SCAN": 8.4e-18, "HISS": 2.8e-19, "r²SCAN": 9.6e-24}, "its_range_among_the_hybrids_in_decades": 2.7, "in_HSE06": {"coupling_eV_per_u½Å": 0.029, "coupling_taken_at": "Ca_Al–Cl_O(+2)", "Sommerfeld_factor_at_300_K": 0.0013, "coefficient_at_300_K_cm³_per_s": 1.2e-13, "cross_section_cm²": {"150 K": 5.4e-22, "450 K": 1.3e-19}, "its_activation_energy_near_300_K_eV": 0.14}}, "agreement_between_methods": {"the_level_lies": {"in the gap's lower half": "HSE06, DD-r²SCAN and HISS", "outside the gap": "r²SCAN"}, "the_lower_barrier_on_the_curves_is": {"the hole's": "HSE06, DD-r²SCAN, HISS and r²SCAN"}, "the_electron's_capture_is": {"inverted": "HSE06, DD-r²SCAN, HISS and r²SCAN"}, "the_hole's_capture_is": {"not inverted": "HSE06, DD-r²SCAN, HISS and r²SCAN"}, "range_of_λ_among_the_hybrids_as_percent_of_its_mean": 21}, "atoms_in_HSE06": {"orbital_that_takes_the_carrier": "By Löwdin's projections at x = 0.5 and one k-point, which can make like atoms differ, it has 40% on O3 (mostly p) and 35% on O8 (mostly p), and 12% on the half of the atoms that is furthest from the defect.", "bonds_and_near_distances_that_change_most_Å_from_+2_to_+1": ["O3–O8 2.13 → 2.37", "O8–Al6 1.987 → 1.816", "Al4–O8 2.107 → 1.976", "O3–Ca1 2.177 → 2.087", "Al4–O6 1.828 → 1.914", "Al5–O9 1.907 → 1.991", "O6–Ca1 2.777 → 2.858"], "columns": "atom | place at x = 0, in Å from the defect's middle | move to x = 1, in Å | moments at x = 0 and 1, in μB | Bader charges likewise", "nearest_atoms": ["Cl1 | -0.87 0.01 -0.90 | -0.01 -0.03 -0.03 | 0.01 0.00 | -0.88 -0.88", "Ca1 | 0.87 -0.01 0.90 | 0.01 -0.06 -0.04 | 0.05 0.03 | 1.56 1.54", "O1 | 2.92 -0.23 1.24 | 0.01 0.01 0.00 | 0.33 0.37 | -1.40 -1.37", "O2 | -0.41 -1.64 1.27 | -0.02 -0.02 0.01 | 0.00 0.00 | -1.67 -1.67", "Al1 | -1.83 1.57 -1.99 | 0.01 0.01 0.02 | 0.00 0.00 | 2.58 2.57", "Al2 | -1.85 -1.66 0.04 | -0.01 -0.01 0.01 | 0.00 0.00 | 2.58 2.58", "O3 | -0.19 1.86 1.21 | 0.03 -0.16 0.00 | 0.41 0.00 | -1.33 -1.67", "Al3 | 0.86 0.01 -2.35 | 0.00 0.01 0.00 | 0.00 0.00 | 2.58 2.58", "O4 | 1.51 -1.30 -1.04 | 0.01 -0.01 -0.02 | 0.00 0.00 | -1.68 -1.69", "O5 | 1.49 1.30 -1.06 | 0.00 0.00 0.00 | 0.00 0.00 | -1.69 -1.69", "O6 | 1.63 1.27 3.24 | 0.01 0.03 0.01 | 0.01 0.01 | -1.72 -1.71", "Al4 | 0.74 2.74 2.59 | -0.07 0.03 -0.11 | 0.01 0.00 | 2.58 2.59", "O7 | 4.66 -1.41 1.05 | -0.01 0.01 0.01 | 0.52 0.48 | -1.25 -1.28", "O8 | -0.05 3.99 1.10 | 0.05 0.08 0.07 | 0.44 0.00 | -1.33 -1.72", "Al5 | -1.75 4.10 0.29 | 0.08 0.01 0.06 | 0.01 0.00 | 2.59 2.59", "O9 | -3.16 4.11 -1.00 | 0.01 0.01 0.01 | 0.00 0.00 | -1.72 -1.72", "Al6 | 0.74 5.52 2.09 | -0.02 -0.02 -0.06 | 0.02 0.00 | 2.59 2.59"]}, "curves_in_HSE06": {"columns": "x | Q in u½Å | the cell's energy in eV above its own minimum, of Ca_Al–Cl_O(+2) | of Ca_Al–Cl_O(+1). Brackets mark a point that the curve leaves out, as one charge's electrons are changing their state there or before it, and a dash one that wasn't obtained.", "points": ["-1.54 | -2.61 | 2.612 | –", "-1.15 | -1.94 | 1.410 | –", "-0.77 | -1.29 | 0.610 | –", "-0.39 | -0.66 | 0.154 | (1.708)", "0.00 | 0.00 | 0.000 | (1.244)", "0.25 | 0.42 | 0.059 | 0.744", "0.50 | 0.84 | 0.223 | 0.335", "0.75 | 1.27 | 0.451 | 0.085", "1.00 | 1.69 | (0.611) | 0.000", "1.32 | 2.23 | (0.784) | 0.145", "1.65 | 2.79 | (1.242) | 0.608", "1.98 | 3.35 | – | 1.410", "2.32 | 3.92 | – | 2.614"]}, "host_crystal": {"primitive_cell_Å": ["-4.7596 0.0000 0.0000", "2.3798 -4.1219 0.0000", "-2.3798 1.3740 4.3321"], "supercell_matrix": [[-2, -3, -1], [0, 2, -1], [3, 0, -1]], "nearest_image_Å": 12.7, "means_over_directions_in_r²SCAN": {"optical_permittivity": 3.1, "static_permittivity": 10.1, "mean_longitudinal_optical_phonon_meV": 108}, "masses_of_one_band_and_valley_in_HSE06": {"electron": {"density_of_states": 0.38, "harmonic_mean": 0.38}, "hole": {"density_of_states": 2.1, "harmonic_mean": 0.9}}}, "notes_on_the_results": {"notes_with_values_in_HSE06_unless_they_name_another_method": ["In HSE06 the carrier changes its orbital on the defect between the minima. The curves keep to one orbital, so barriers beyond that change are less sure.", "In r²SCAN the level lies outside the gap, so one of the two charges would give up its carrier to a band."]}, "run_times": ["HSE06 relaxation and search for lower electronic states in our DFT code, 3 runs (190 atoms): 23 to 34 s each on one H100.", "HSE06 in our DFT code: both charges' relaxations, the points of both curves, and the searches for lower electronic states (190 atoms): 225 s on one H100.", "HSE06 relaxation of the perfect supercell, and band edges in the primitive cell, in our DFT code (190 atoms): 22 s on one H200.", "HSE06 electron–phonon couplings with the band edges in our DFT code (190 atoms): 142 s on one H100.", "DD-r²SCAN in our DFT code: both charges' relaxations, the points of both curves, and the searches for lower electronic states (190 atoms): 290 s on one H100.", "DD-r²SCAN relaxation of the perfect supercell, and band edges in the primitive cell, in our DFT code (190 atoms): 14 s on one H200.", "HISS in our DFT code: both charges' relaxations, the points of both curves, and the searches for lower electronic states (190 atoms): 256 s on one H100.", "HISS relaxation of the perfect supercell, and band edges in the primitive cell, in our DFT code (190 atoms): 28 s on one H200.", "r²SCAN in our DFT code: both charges' relaxations, the points of both curves, and the searches for lower electronic states (190 atoms): 870 s on 32 vCPUs (Intel Xeon 6975P-C).", "r²SCAN relaxation of the perfect supercell, and band edges in the primitive cell, in our DFT code (190 atoms): 12 s on 32 vCPUs (AMD EPYC)."]}